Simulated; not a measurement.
{"formula": "Cs2TlSbCl6", "space_group": "Fm-3m", "property": "band gap", "method": {"name": "HSE06, without phonons or spin–orbit coupling, but for the values that name the coupling", "program": "dft", "known_error": "In our tests on ten halides of Tl or Pb, HSE06 without spin–orbit coupling missed the measured gap by 0.3 eV on average, either way."}, "notes": ["The change that spin–orbit coupling makes to the gap is from HSE06 made self-consistent with it.", "In our tests on five halides of Tl or Pb, HSE06's gap with the coupling was 0.4 to 1.0 eV narrower than the measured one."], "structure": {"cell": {"a": 11.193}, "sites": [["Cs", "8c", 0.25, 0.25, 0.25], ["Tl", "4a", 0, 0, 0], ["Sb", "4b", 0.5, 0.5, 0.5], ["Cl", "24e", 0.2647, 0, 0]], "relaxed_in": "r²SCAN+rVV10", "starting_structure": "a calculated one from the Open Quantum Materials Database"}, "values": {"band_gap_eV": 1.85, "gap_type": "direct", "valence_top_at": "Γ", "conduction_bottom_at": "Γ", "least_direct_gap_eV": 1.85, "band_gap_with_spin_orbit_eV": 1.21, "least_direct_gap_with_spin_orbit_eV": 1.21}, "ground_state": {"method": "r²SCAN+rVV10", "program": "dft", "energy_above_hull_meV_per_atom": 35, "band_gap_eV": 1.52, "band_gap_with_spin_orbit_eV": 0.89, "magnetic_order": "none"}, "notes_on_the_results": {"notes": ["The remaining notes are on the crystal's structure and ground state.", "Another structure of this formula, one from Alexandria in space group P2_1/c, lies 13 meV per atom below the crystal."]}, "run_times": {"this_property": ["HSE06 single point with band energies (10 atoms, 3×3×3 k-mesh, bands at 1 k-point): 15 s on 16 vCPUs (Intel Xeon).", "HSE06 single point (10 atoms, 16 k-points): 6 s on 16 vCPUs (Intel Xeon).", "HSE06+SOC single point (10 atoms, 16 k-points): 40 s on 16 vCPUs (Intel Xeon).", "Together these used 16 vCPU-minutes."]}}